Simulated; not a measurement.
{"formula": "MoAlB", "space_group": "Cmcm", "property": "Seebeck coefficient against doping and temperature", "of": {"carriers": "electrons"}, "method": {"name": "Boltzmann equation at a constant relaxation time, on r²SCAN's bands with spin–orbit coupling", "program": "The DFT code and BoltzTraP2 26.3.1", "known_error": "In our tests on six undoped semimetals at 300 K, it had the wrong sign in four, and missed the measured coefficients by 9 to 177 μV/K. In later tests with the DFT code on ScAs and WSi₂, whose bands overlap by over 1 eV, it had the right signs, and missed their small coefficients by up to 7 μV/K. Our only test on a doped crystal whose bands overlap by over 0.1 eV in r²SCAN was Cu₃SbSe₄, which is really a semiconductor, and there it missed measured coefficients by up to 340 μV/K."}, "notes": ["Each mass is that of one parabolic band with as many electrons and the same conductivity or Seebeck coefficient. Those are of the electrons alone, and count the undoped crystal's own among them.", "The values without an axis are for grains of all orientations side by side.", "While one sign of carrier conducts, the coefficient depends on how the relaxation time changes with energy, and not on its length. The second set of values has scattering in proportion to the density of states, which in doped crystals missed measurements by more, nearly always falling short, and sometimes had the wrong sign. Among undoped semimetals it had the measured sign in CoSi, NbP, NbAs, TaAs and ScAs, but on r²SCAN's bands not in Fe₂VAl.", "Doping only moves the Fermi level in the static crystal's bands, which is crude at 10²¹ per cm³. Phonon drag and polarons are left out, and whether the crystal can be so doped or so heated isn't calculated."], "caution": "Some of these results are doubtful; see the notes after them.", "values": {"net_doping_per_cm3": [1e+18, 1e+19, 1e+20, 1e+21], "seebeck_coefficient_microvolt_per_K": {"300 K": [-13, -13, -12, -10], "600 K": [-18, -18, -18, -18], "900 K": [-15, -15, -16, -20]}, "seebeck_coefficient_with_scattering_by_density_of_states_microvolt_per_K": {"300 K": [9, 8, 8, 0], "600 K": [7, 7, 6, -3], "900 K": [5, 5, 4, -5]}, "seebeck_coefficient_by_axis_microvolt_per_K": {"a": {"300 K": [-9, -9, -8, -5], "600 K": [-10, -10, -10, -9], "900 K": [-3, -3, -4, -8]}, "b": {"300 K": [-35, -35, -35, -33], "600 K": [-60, -60, -60, -56], "900 K": [-72, -72, -72, -70]}, "c": {"300 K": [-12, -12, -12, -11], "600 K": [-16, -16, -16, -18], "900 K": [-15, -15, -16, -20]}}, "conductivity_over_relaxation_time_1e18_per_ohm_m_s": {"300 K": [190, 190, 190, 200], "600 K": [190, 190, 190, 200], "900 K": [190, 190, 190, 200]}, "conductivity_over_relaxation_time_by_axis_1e18_per_ohm_m_s": {"a": {"300 K": [330, 330, 330, 340], "600 K": [320, 320, 320, 340], "900 K": [330, 330, 330, 340]}, "b": {"300 K": [60, 60, 62, 76], "600 K": [61, 62, 63, 76], "900 K": [65, 65, 66, 78]}, "c": {"300 K": [170, 170, 170, 180], "600 K": [170, 170, 170, 180], "900 K": [180, 180, 180, 190]}}, "undoped_seebeck_coefficient_microvolt_per_K": {"300 K": -13, "600 K": -18, "900 K": -15}, "undoped_seebeck_coefficient_with_scattering_by_density_of_states_microvolt_per_K": {"300 K": 9, "600 K": 7, "900 K": 5}, "undoped_seebeck_coefficient_by_axis_microvolt_per_K": {"a": {"300 K": -9, "600 K": -10, "900 K": -3}, "b": {"300 K": -35, "600 K": -60, "900 K": -72}, "c": {"300 K": -12, "600 K": -16, "900 K": -15}}, "undoped_conductivity_over_relaxation_time_1e18_per_ohm_m_s": {"300 K": 190, "600 K": 190, "900 K": 190}, "undoped_conductivity_over_relaxation_time_by_axis_1e18_per_ohm_m_s": {"a": {"300 K": 330, "600 K": 320, "900 K": 330}, "b": {"300 K": 60, "600 K": 61, "900 K": 64}, "c": {"300 K": 170, "600 K": 170, "900 K": 180}}, "undoped_carriers_of_each_sign_per_cm3": {"300 K": 1.4e+21, "600 K": 1.5e+21, "900 K": 1.7e+21}, "fermi_level_above_the_conduction_band_bottom_eV": {"300 K": [0.22, 0.22, 0.23, 0.27], "600 K": [0.22, 0.22, 0.22, 0.27], "900 K": [0.21, 0.21, 0.21, 0.26]}, "conductivity_mass_in_electron_masses": {"300 K": [0.39, 0.39, 0.39, 0.46], "600 K": [0.44, 0.44, 0.44, 0.5], "900 K": [0.49, 0.49, 0.5, 0.55]}, "seebeck_mass_in_electron_masses": {"300 K": [1.8, 1.8, 1.8, 1.7], "600 K": [1.8, 1.8, 1.8, 1.7], "900 K": [1.7, 1.7, 1.7, 1.7]}, "highest_power_factor_over_relaxation_time_1e10_W_per_m_K2_s": {"300 K": 2.9, "600 K": 6.6, "900 K": 8.0}, "doping_at_that_power_factor_per_cm3": {"300 K": 1e+17, "600 K": 9e+20, "900 K": 1e+21}, "seebeck_coefficient_at_that_power_factor_microvolt_per_K": {"300 K": -13, "600 K": -18, "900 K": -20}, "overlap_of_these_bands_eV": 0.8}, "structure": {"cell": {"a": 3.203, "b": 13.976, "c": 3.098}, "sites": [["Mo", "4c", 0, 0.0893, 0.25], ["Al", "4c", 0, 0.3014, 0.25], ["B", "4c", 0, 0.4664, 0.25]], "relaxed_in": "r²SCAN", "starting_structure": "a measured one from the Crystallography Open Database"}, "ground_state": {"method": "r²SCAN", "program": "dft", "energy_above_hull_meV_per_atom": 0, "magnetic_order": "none"}, "notes_on_the_results": {"notes": ["The undoped crystal's own electrons and holes change the coefficient by 10 μV/K or more up to 10²¹ per cm³ at 300 K, up to 10²¹ at 600 K and up to 10²¹ at 900 K, and the second set's often at heavier doping and lower temperature too. Those values hang on the overlap, and on giving electrons and holes the same relaxation time. r²SCAN can close a real gap. HSE06 gives these bands no gap.", "The bands have an overlap of 0.80 eV, against an overlap of 0.70 eV without spin–orbit coupling. A narrow gap or an overlap can change much with the method, and these results with it.", "Within 0.3 eV of their bottom, the conduction bands have minima at a point near k = (0.12, 0.77, 0.21) (8 valleys), at a point near k = (0.23, 1, 0) (2 valleys, 0.06 eV higher), at a point near k = (0.02, 0.9, 0.42) (2 valleys, 0.12 eV higher) and at a point near k = (0, 0, 0.15) (2 valleys, 0.20 eV higher). Here k is in the reciprocal axes of the conventional cell. Valleys with a barrier of under 15 meV between them count as one.", "BoltzTraP2 interpolated the bands from 619 k-points that symmetry leaves distinct, and misses further points in and around the overlap by about 7 meV.", "If the real crystal has a gap, even HSE06 may leave it too narrow or closed, since the structure was relaxed without one, which can move the bonds that set it.", "The undoped values hang on the overlap, and the coefficient above all on the assumption that electrons and holes have the same relaxation time. At 300, 600 and 900 K the two sets disagree even in its sign, so the bands alone don't settle it.", "The highest power factor is sought among the dopings of 10¹⁷ to 10²¹ per cm³ that give the coefficient the carriers' own sign, and leave the Fermi level within 0.5 eV of the overlap. At 300 and 900 K it is still rising at one of those limits. At 300, 600 and 900 K its coefficient is under 100 μV/K in size, so the carriers' own conduction of heat would leave a poor thermoelectric."]}, "run_times": {"this_property": ["r²SCAN+SOC single point with band energies, 3 runs (6 atoms, 720 k-points): from 11 s (bands at 112 k-points) to 15 s (bands at 255 k-points) on 16 vCPUs (AMD EPYC), summing to 41 s.", "BoltzTraP2, band interpolation and Boltzmann transport (6 atoms, 6 bands, 619 irreducible k-points): 9 s on 4 vCPUs (AMD EPYC).", "BoltzTraP2, band interpolation and search for valleys (6 atoms, 6 bands, 619 irreducible k-points): 6 s on 4 vCPUs (AMD EPYC).", "Together these used 12 vCPU-minutes."]}}